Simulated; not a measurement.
{"formula": "Ti3Ta2B6", "space_group": "Cmmm", "property": "optical response and colour of a metal", "method": {"name": "r²SCAN", "program": "dft", "known_error": "In our tests on 21 metals, its reflectance near 633 nm missed the measured one by 4 percentage points in the median, but by 19 to 28 in copper, TiN and AuAl₂, and in an earlier test by 38 in VN."}, "notes": ["The spectrum is that of independent particles, without local fields or spin–orbit coupling. The free electrons' damping isn't calculated, but taken as 0.1 eV. The transitions between bands are smeared by 0.1 eV, and their lifetimes, which would smooth peaks and dips, are left out.", "A reflectance is a flat surface's at normal incidence, and the colour is that of its mirror reflection in daylight. They and ε are means over polarisations. The film is free-standing and has that mean ε, and the sunlight is AM1.5G. The sphere is far smaller than the wavelength, and a value for a range is a mean over photon energy.", "The lowest plasmon is taken as the first energy at which ε₁ rises through zero with an ε₂ under 2, or under 5 if that zero is sharp. The strongest peak of energy loss can lie far higher. Over 8 eV ε₁ often grazes zero, so the plasmon can be many eV wide, and another zero could have counted. Its energy hasn't been tested against measurement."], "values": {"unscreened_plasma_energy_of_free_electrons_eV": 4.37, "least_unscreened_plasma_energy_over_polarisations_eV": 3.29, "polarisation_of_plasmon_and_onset": "along a", "lowest_plasmon_eV": 22.44, "interband_onset_eV": null, "reflectance_percent": {"450 nm": 48, "550 nm": 47, "633 nm": 48, "650 nm": 48}, "permittivity_at_633_nm": {"ε1": 5.9, "ε2": 18}, "interband_ε2": {"0.5 eV": 44, "0.75 eV": 22, "1 eV": 21, "1.25 eV": 22, "1.5 eV": 21, "2 eV": 17, "3 eV": 15, "5 eV": 9.8}, "colour_CIELAB": {"L*": 75, "a*": 0, "b*": 0, "C*": 1}, "sunlight_absorbed_by_an_opaque_piece_percent": 47, "daylight_through_a_10_nm_film_percent": 25, "width_of_hyperbolic_range_eV": 0.0, "absorption_of_a_small_sphere_in_water_um2_per_um3": {"400 to 700 nm": 12, "700 to 1350 nm": 5.9}, "mean_interband_ε2_from_800_to_2500_nm": 24}, "structure": {"cell": {"a": 3.067, "b": 22.471, "c": 3.267}, "sites": [["Ti", "2a", 0, 0, 0], ["Ti", "4i", 0, 0.3873, 0], ["Ta", "4j", 0, 0.1926, 0.5], ["B", "4i", 0, 0.2726, 0], ["B", "4j", 0, 0.0802, 0.5], ["B", "4j", 0, 0.461, 0.5]], "relaxed_in": "r²SCAN", "starting_structure": "a calculated one from the Open Quantum Materials Database"}, "ground_state": {"method": "r²SCAN", "program": "dft", "energy_above_hull_meV_per_atom": 2, "magnetic_order": "none"}, "notes_on_the_results": {"notes": ["The free electrons' plasma energy is 4.37 eV (5.6 along a, 3.3 along b and 3.9 along c). The plasmon is given for light polarised along a, where the crystal conducts best. That polarisation's ε₁ first rises through zero at 1.52 eV, but with an ε₂ of 16 that is too damped to count as a plasmon. The lowest zero that is sharp, or has little loss, is the plasmon at 22.44 eV.", "For light polarised along a, the ε₂ of the transitions between bands is already over 1 at 0.3 eV, the lowest energy that is looked at, so no onset is given. A clear window, in which it stays under 1 just above the plasmon, is looked for only where the plasmon lies under 5 eV.", "At 633 nm, depending on the polarisation, it reflects 46% along a, 51% along b and 46% along c, a contrast of 5 points.", "The absorption of a small sphere of it in water has no strong, clear peak between 0.5 and 5 eV, but rises to 48 μm² per μm³ by 5 eV. The sphere's plasmon needs ε₁ near −3.5 and a small ε₂.", "From 4.38 eV to 5.92 eV, ε₁ is negative for one polarisation and positive for another, and that is the widest of several such stretches. But to count as hyperbolic it has to be larger in size than ε₂ in both, and no such range is 0.05 eV wide. Within that stretch it comes nearest at 5.40 eV, where ε is 1.3 + 8.1i along a, 1.6 + 9.3i along b and −1.2 + 10i along c."]}, "run_times": {"this_property": ["r²SCAN single point with independent-particle optics (11 atoms, 630 k-points, 315-point k-mesh for the optics, 105 bands, k·p interpolation between the k-points): 86 s on 4 vCPUs (AMD EPYC)."]}}